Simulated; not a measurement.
{"formula": "WMoCr", "space_group": "P3m1", "property": "magnetic moments under pressure", "method": {"name": "r²SCAN, from cells of slightly less and more volume with the shape and atoms relaxed, at 0 K", "program": "dft", "known_error": "In our tests of r²SCAN on three strongly magnetic metals, the net moment's fall with pressure was within 12% of the measured one in two of them, but three times too small in YFe₂, and in 29 crystals whose d ln m/d ln V was 1 or more, another meta-GGA found no magnetic order in half, and typically differed by a factor of two in the rest."}, "notes": ["The values leave out spin–orbit coupling.", "The remaining notes are on the crystal's structure and ground state.", "r²SCAN puts the magnetic metals Cr, Fe and Co too low in energy beside many of their compounds, so one that has been made can seem unstable, most of all where that element is among its competing phases."], "caution": "The crystal's structure or ground state is in some doubt; see the notes after the results.", "values": {"log_moment_slope_with_log_volume": 12.3, "hydrostatic_bulk_modulus_GPa": 266}, "structure": {"cell": {"a": 4.33, "c": 5.32}, "sites": [["W", "1a", 0, 0, 0], ["W", "1b", "1/3", "2/3", 0.3237], ["Mo", "1a", 0, 0, 0.4996], ["Mo", "1c", "2/3", "1/3", 0.6719], ["Cr", "1b", "1/3", "2/3", 0.8355], ["Cr", "1c", "2/3", "1/3", 0.161]], "relaxed_in": "r²SCAN", "starting_structure": "a calculated one from the Alexandria database"}, "ground_state": {"method": "r²SCAN", "program": "dft", "energy_above_hull_meV_per_atom": 143, "magnetic_order": "ferromagnetic"}, "notes_on_the_results": {"notes": ["With 2% less and more volume (steps of 0.02 in ln V), and the shape and atoms relaxed, in the same magnetic order, the pressure changes by +5.58 and −5.07 GPa, which is a bulk modulus of 266 GPa. Each 1% of volume changes a by 0.33% and c by 0.33%.", "The integral of the spin density's size, which is 0.37 μB per atom, changes by −24.79% when squeezed and by +24.38% when stretched, so d ln m/d ln V is 12.29. The net moment changes by −0.047 and +0.034 μB per formula unit.", "The remaining notes are on the crystal's structure and ground state.", "DFT often gives a metal weak moments that the real one lacks, so this one's may not be real."]}, "run_times": {"this_property": ["r²SCAN relaxation in a fixed cell, 6 runs (6 atoms, 1,152 k-points, spin-polarised): from 23 s (1 step) to 48 s (4 steps) on 16 vCPUs (Intel Xeon), summing to 3.3 min."]}}